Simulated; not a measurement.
{"material": "amorphous Al₆₀Si₄₀ oxynitride with 27% N", "family": "silicate glasses and oxynitrides", "design": {"base": "Si", "second": "Al", "second_percent": 60, "third": null, "third_percent": 0, "fourth": null, "fourth_percent": 0, "nitrogen": 27}, "nominal_atomic_percent": {"Al": 24.02, "N": 16.19, "O": 43.77, "Si": 16.01}, "method": "One cell of this glass, which learned potentials quenched from the melt and DFT then relaxed. One cell's values scatter about the glass's. Springs kept the hot anions from pairing. So fast a quench leaves more disorder than a real glass has, and the composition may really crystallise or unmix. VASP then calculated the cells in r²SCAN+rVV10 at one k-point, without spin. A cell counts as relaxed if no force is over 0.15 eV/Å. A learned potential proposes how the ions follow a strain or a field, and directions in which it slides are pinned. That can leave one cell's modulus a fifth too high. The moduli are Voigt's averages, an upper bound. Neighbours are counted within 1.32 times the cation's usual distance to its three nearest anions, and their means are over the cations. The mean bond length averages each kind of bond's median. The formation energy is from the elements' crystals and molecules, whose runs had their own cutoff and k-meshes, with no correction. The electrons' responses are plain r²SCAN's. The spectrum is of independent electrons on a finer mesh, with the empty bands raised by HSE06's shift. Tauc's line is fitted where α is 30,000 to 200,000 per cm, and no gap is given where it ends well below the cells' lowest transitions. The index is at 633 nm, from ε∞ in a finite field, with that spectrum's dispersion.", "check_against_measurements": {"summary": "Against measurements on dense films and bulk glasses of oxides and oxynitrides, this method's mean error, and its root-mean-square error in a change, were: density 1% low and 5% (45 cases); Young's modulus 18% low and 21% (29 cases); index 1% high and 3% (34 cases); dielectric constant κ 3% low and 37% (76 cases); Tauc gap 13% low and 23% (31 cases, and 1 with no value). Over amorphous materials of all sorts, they were 1% high and 2% for 50 bond lengths, and 1% high and 13% for 53 coordination numbers. No formation energy or thermal conductivity was compared.", "properties": {"density": {"bar": "met", "least_change_taken_as_resolved": "12%"}, "Young's modulus": {"bar": "missed, with an error in a change of 21% (23% among films), against a bar of 11% and 64% for predicting no change", "least_change_taken_as_resolved": "26%"}, "refractive index": {"bar": "missed, with an error in a change of 4.1% among films, against a bar of 3.5% and 19% for predicting no change", "least_change_taken_as_resolved": "7%"}, "dielectric constant κ": {"bar": "missed, with an error in a change of 37% (45% among films), against a bar of 15% and 90% for predicting no change", "least_change_taken_as_resolved": "57%"}, "Tauc gap": {"bar": "missed, with an error in a change of 23%, against a bar of 9% and 39% for predicting no change", "least_change_taken_as_resolved": "26%"}, "mean bond length": {"bar": "missed, with an error in a change of 2.7% among films, against a bar of 2% and 22% for predicting no change", "least_change_taken_as_resolved": "4%"}, "mean coordination number": {"bar": "missed, with an error in a change of 13% (15% among films), against a bar of 10% and 69% for predicting no change", "least_change_taken_as_resolved": "17%"}}}, "atoms_in_the_cell": {"Al": 24, "N": 16, "O": 44, "Si": 16}, "density_g_per_cm3": 2.842, "youngs_modulus_gpa": 155.145, "mean_coordination": 4.175, "mean_bond_length_angstrom": 1.766, "formation_energy_ev_per_atom": -2.564, "static_dielectric_constant": 6.751, "refractive_index": 1.711, "tauc_gap_ev": 5.405, "bulk_modulus_gpa": 117.213, "shear_modulus_gpa": 60.632, "electronic_dielectric_constant": 2.872, "hse06_gap_between_levels_at_gamma_ev": 4.033, "failures": [], "structure_from_the_learned_potential": {"cubic_cell_side_angstrom": 10.566, "positions_angstrom": {"Al": [[4.58, 1.774, 1.23], [0.508, 7.642, 10.396], [3.143, 2.38, 7.044], [1.794, 0.965, 2.393], [7.914, 2.893, 7.99], [8.298, 5.448, 2.134], [9.69, 0.685, 8.377], [0.399, 4.591, 0.822], [9.777, 1.217, 5.51], [2.487, 2.774, 10.386], [5.163, 7.444, 6.319], [2.022, 10.362, 4.954], [5.764, 6.135, 3.486], [2.988, 4.935, 2.565], [4.313, 5.462, 8.083], [3.783, 2.542, 4.028], [3.085, 8.005, 8.973], [9.766, 8.911, 5.156], [5.997, 1.882, 5.905], [9.369, 2.523, 2.754], [0.324, 3.34, 7.887], [10.375, 8.679, 8.067], [0.983, 3.662, 4.88], [9.871, 5.828, 6.245]], "N": [[4.896, 2.913, 2.596], [0.179, 5.28, 4.819], [0.726, 3.005, 9.764], [1.278, 7.635, 8.672], [6.675, 1.751, 4.267], [8.373, 10.315, 5.089], [0.135, 5.117, 7.674], [9.563, 7.752, 6.671], [9.427, 0.85, 10.143], [8.01, 5.734, 6.187], [6.749, 8.352, 6.551], [9.502, 2.116, 7.299], [2.158, 6.435, 3.314], [10.355, 7.916, 3.749], [5.95, 4.536, 4.401], [10.345, 2.412, 4.295]], "O": [[4.32, 2.345, 5.703], [7.848, 3.736, 2.733], [5.466, 5.669, 6.689], [2.825, 1.484, 1.073], [9.747, 8.71, 9.833], [4.331, 3.568, 7.92], [6.382, 0.512, 6.864], [2.758, 1.112, 3.888], [6.564, 2.338, 9.02], [5.712, 8.137, 1.059], [4.519, 5.988, 2.112], [7.467, 9.686, 0.247], [2.551, 3.792, 3.917], [0.315, 10.299, 5.567], [8.329, 4.287, 8.892], [1.116, 8.152, 1.303], [0.355, 1.572, 1.669], [9.616, 3.399, 1.085], [4.654, 7.164, 4.588], [0.688, 10.341, 8.23], [8.436, 1.076, 2.527], [3.467, 7.331, 10.539], [4.357, 2.941, 10.405], [7.346, 6.545, 3.038], [5.788, 4.971, 9.313], [1.253, 10.026, 3.088], [9.59, 9.527, 1.703], [6.856, 3.316, 6.601], [7.833, 5.688, 0.476], [2.658, 0.515, 6.578], [1.602, 3.097, 6.549], [3.213, 9.707, 8.885], [8.683, 9.963, 7.72], [10.201, 5.623, 2.201], [7.644, 6.852, 8.649], [2.128, 4.2, 1.162], [2.681, 5.293, 8.762], [3.674, 8.45, 2.515], [4.11, 7.277, 7.742], [2.691, 8.736, 5.012], [6.709, 9.761, 2.92], [0.444, 5.888, 10.226], [2.694, 1.689, 8.7], [5.295, 0.265, 0.995]], "Si": [[6.397, 3.213, 3.401], [6.281, 9.632, 1.342], [9.031, 9.901, 0.251], [7.449, 9.919, 6.568], [2.306, 0.186, 8.143], [5.349, 3.328, 9.188], [7.522, 0.405, 3.656], [1.173, 5.893, 8.664], [7.486, 5.486, 9.522], [4.269, 7.498, 1.329], [0.452, 6.335, 3.583], [3.156, 7.7, 3.876], [6.656, 4.812, 5.899], [7.919, 7.192, 7.051], [10.298, 2.107, 0.255], [0.287, 8.886, 2.462]]}}, "structure_relaxed_by_dft": {"cubic_cell_side_angstrom": 10.576, "positions_angstrom": {"Al": [[4.569, 1.771, 1.231], [0.501, 7.651, 10.398], [3.152, 2.38, 7.046], [1.773, 0.985, 2.411], [7.923, 2.898, 8.002], [8.311, 5.453, 2.14], [9.705, 0.685, 8.382], [0.393, 4.607, 0.82], [9.791, 1.213, 5.513], [2.481, 2.784, 10.397], [5.16, 7.458, 6.331], [2.026, 10.373, 4.956], [5.767, 6.129, 3.493], [2.979, 4.946, 2.568], [4.318, 5.466, 8.086], [3.79, 2.54, 4.031], [3.085, 8.006, 8.989], [9.773, 8.918, 5.158], [6.008, 1.888, 5.918], [9.383, 2.52, 2.752], [0.333, 3.34, 7.89], [10.372, 8.697, 8.069], [0.991, 3.662, 4.883], [9.884, 5.841, 6.249]], "N": [[4.911, 2.91, 2.6], [0.183, 5.282, 4.823], [0.72, 3.009, 9.767], [1.27, 7.644, 8.67], [6.703, 1.762, 4.282], [8.383, 10.324, 5.093], [0.135, 5.119, 7.673], [9.573, 7.753, 6.67], [9.42, 0.859, 10.147], [8.023, 5.737, 6.191], [6.755, 8.362, 6.558], [9.509, 2.12, 7.301], [2.162, 6.444, 3.329], [10.369, 7.926, 3.748], [5.956, 4.531, 4.413], [10.369, 2.404, 4.29]], "O": [[4.327, 2.338, 5.708], [7.863, 3.739, 2.739], [5.476, 5.679, 6.697], [2.811, 1.501, 1.089], [9.759, 8.735, 9.841], [4.338, 3.569, 7.927], [6.404, 0.518, 6.874], [2.756, 1.115, 3.9], [6.575, 2.341, 9.038], [5.716, 8.141, 1.06], [4.516, 5.986, 2.12], [7.473, 9.692, 0.258], [2.558, 3.796, 3.918], [0.318, 10.305, 5.566], [8.337, 4.289, 8.908], [1.118, 8.162, 1.295], [0.338, 1.569, 1.659], [9.626, 3.412, 1.09], [4.664, 7.161, 4.594], [0.694, 10.359, 8.246], [8.443, 1.079, 2.525], [3.471, 7.324, 10.549], [4.354, 2.94, 10.416], [7.347, 6.546, 3.042], [5.797, 4.975, 9.325], [1.254, 10.04, 3.093], [9.603, 9.546, 1.707], [6.861, 3.319, 6.617], [7.84, 5.694, 0.484], [2.663, 0.511, 6.585], [1.605, 3.094, 6.552], [3.214, 9.71, 8.9], [8.711, 9.967, 7.716], [10.209, 5.633, 2.204], [7.647, 6.853, 8.654], [2.118, 4.212, 1.167], [2.684, 5.291, 8.763], [3.683, 8.45, 2.52], [4.105, 7.279, 7.751], [2.717, 8.755, 5.019], [6.708, 9.776, 2.925], [0.447, 5.896, 10.225], [2.701, 1.695, 8.709], [5.291, 0.264, 0.994]], "Si": [[6.408, 3.214, 3.404], [6.279, 9.639, 1.344], [9.037, 9.92, 0.256], [7.461, 9.924, 6.575], [2.315, 0.186, 8.156], [5.353, 3.327, 9.202], [7.53, 0.408, 3.661], [1.174, 5.901, 8.659], [7.492, 5.491, 9.536], [4.275, 7.496, 1.331], [0.454, 6.343, 3.59], [3.169, 7.703, 3.886], [6.668, 4.816, 5.908], [7.923, 7.198, 7.055], [10.297, 2.116, 0.246], [0.293, 8.895, 2.459]]}}, "run_times": ["melt and quench on the learned potential PET-MAD-S 1.6 (with VASP's single points, to correct its pressure), 6 runs (100 to 102 atoms): 6,114 to 7,107 s each on 4 vCPUs (AMD EPYC).", "r²SCAN+rVV10 relaxation in VASP, 6 runs (100 to 102 atoms): 169 to 303 s each on 16 vCPUs (AMD EPYC, Intel Xeon).", "r²SCAN response to a field in VASP, 4 runs (100 to 102 atoms): 515 to 1,081 s each on 16 vCPUs (AMD EPYC).", "r²SCAN+rVV10 force constants in VASP, 4 runs (100 to 102 atoms): 372 to 597 s each on 16 vCPUs (AMD EPYC).", "r²SCAN+rVV10 elastic constants in VASP, 6 runs (100 to 102 atoms): 577 to 859 s each on 16 vCPUs (AMD EPYC, Intel Xeon).", "HSE06 levels in VASP, 4 runs (100 to 102 atoms): 73 to 112 s each on 16 vCPUs (AMD EPYC, Intel Xeon).", "r²SCAN optical spectrum in VASP, 4 runs (100 to 102 atoms): 487 to 700 s each on 16 vCPUs (AMD EPYC)."]}